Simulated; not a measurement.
{"formula": "BiGa2Se4", "space_group": "P4/nnc", "property": "lattice thermal conductivity", "of": {"temperature_K": 600}, "method": {"name": "the phonons' Boltzmann equation with three-phonon, four-phonon and isotope scattering, and wave-like tunnelling between branches, on forces from r²SCAN+rVV10", "program": "The DFT code, phono3py 4.13 and FourPhonon 1.3, with our own scripts for the force constants", "known_error": "In our test of r²SCAN near 300 K on 44 crystals that are bonded in three dimensions, it lay typically 13% above single crystals' measured values and 50% above polycrystals', and one in ten was off by a factor of 2."}, "notes": ["The crystal is taken as perfectly ordered, and any mixing of its elements on one kind of site, as in a solid solution, would usually lower the conductivity, and greatly if their masses differ widely.", "The conductivity is a mean over directions, for the perfect lattice as it is at 0 K, whether or not that survives to this temperature.", "The force constants were fitted to the forces in 50 randomly displaced supercells, with Born charges found by perturbation theory with r²SCAN.", "The strongest bonds set the cubic forces' share, which says little of a loosely held atom.", "The carriers' medians are weighted by the heat that each mode carries, and that of the free path needn't be the product of the other two. These medians follow whichever modes still carry the heat, so more scattering can raise them.", "The carriers' speed along a direction is only its part that way, and the figures that name no direction are of the mean.", "Branches are counted from the lowest at each wavevector.", "The phonons' mesh has 245 wavevectors, and a listed mode's share of the heat is that of all its equivalent wavevectors together. The modes nearest Γ also stand for the longer waves that the mesh misses, so their shares, and those of the lowest frequencies, depend on the mesh.", "Tunnelling between branches is in the conductivity, and is left out of the shares of the heat and of the medians.", "Wavevectors q are in the reciprocal axes of the conventional cell.", "The vibrations are calculated without spin–orbit coupling, which can shift them with such heavy atoms.", "The remaining notes are on the crystal's structure and ground state.", "Without spin–orbit coupling, the gap in r²SCAN+rVV10 of a compound of Pb, Bi or Po can be far wider than the real one, as it is in PbTe and Bi₂Te₃.", "With spin–orbit coupling a gap in r²SCAN+rVV10 is usually too narrow, so it needn't be nearer the real one than the gap without."], "caution": "Some of these results are doubtful; see the notes after them.", "values": {"conductivity_W_per_m_K": 1.5, "conductivity_by_axis_W_per_m_K": {"a": 1.1, "b": 1.1, "c": 2.4}, "isotopically_pure_conductivity_W_per_m_K": 1.5, "conductivity_in_100_nm_grains_W_per_m_K": 1.1, "conductivity_by_axis_within_one_100_nm_grain_W_per_m_K": {"a": 0.79, "b": 0.79, "c": 1.7}, "frequency_below_which_heat_is_carried_in_100_nm_grains_cm-1": {"50%": 36, "90%": 146}, "percent_of_heat_by_the_lowest_three_branches_in_100_nm_grains": 49, "lattice_thermal_diffusivity_mm2_per_s": 1.0, "isochoric_heat_capacity_MJ_per_m3_K": 1.52, "heat_carriers": {"median_free_path_nm": 27, "median_speed_km_per_s": 1.6, "median_lifetime_ps": 18, "percent_of_heat_capacity_that_carries_half_the_heat": 0.83}, "heat_carriers_along_the_best_direction": {"median_speed_km_per_s": 1.5, "median_lifetime_ps": 12, "percent_of_heat_capacity_that_carries_half_the_heat": 0.79}, "heat_carriers_along_the_worst_direction": {"median_speed_km_per_s": 1.2, "median_lifetime_ps": 25, "percent_of_heat_capacity_that_carries_half_the_heat": 0.34}, "frequency_below_which_heat_is_carried_cm-1": {"50%": 27, "90%": 114}, "percent_of_heat_by_frequency_cm-1": {"0 to 20": 32, "20 to 40": 36, "40 to 60": 6, "60 to 80": 12, "80 to 100": 3, "100 to 120": 1, "120 to 140": 2, "140 to 160": 2, "160 to 180": 1, "over 180": 5}, "percent_of_heat_by_branch": {"1": 16, "2": 22, "3": 24, "4": 5, "5": 4, "6": 1, "7 to 84": 28}, "modes_that_carry_the_most_heat": [{"branch": 3, "at": "q = (0, 0, 1/5)", "equivalent_wavevectors": 2, "frequency_cm-1": 20, "speed_km_per_s": 3.5, "lifetime_ps": 100, "percent_of_heat": 6.5}, {"branch": 3, "at": "q = (1/7, 0, 1/5)", "equivalent_wavevectors": 8, "frequency_cm-1": 24, "speed_km_per_s": 2.7, "lifetime_ps": 36, "percent_of_heat": 5.6}, {"branch": 2, "at": "q = (1/7, 0, 1/5)", "equivalent_wavevectors": 8, "frequency_cm-1": 17, "speed_km_per_s": 1.9, "lifetime_ps": 50, "percent_of_heat": 3.9}, {"branch": 3, "at": "q = (1/7, 0, 0)", "equivalent_wavevectors": 4, "frequency_cm-1": 18, "speed_km_per_s": 2.8, "lifetime_ps": 39, "percent_of_heat": 3.8}, {"branch": 2, "at": "q = (1/7, 0, 0)", "equivalent_wavevectors": 4, "frequency_cm-1": 11, "speed_km_per_s": 1.7, "lifetime_ps": 72, "percent_of_heat": 2.8}, {"branch": 3, "at": "q = (1/7, 1/7, 1/5)", "equivalent_wavevectors": 8, "frequency_cm-1": 27, "speed_km_per_s": 2.4, "lifetime_ps": 23, "percent_of_heat": 2.5}, {"branch": 2, "at": "q = (1/7, 1/7, 1/5)", "equivalent_wavevectors": 8, "frequency_cm-1": 20, "speed_km_per_s": 1.8, "lifetime_ps": 40, "percent_of_heat": 2.4}, {"branch": 1, "at": "q = (1/7, 0, 1/5)", "equivalent_wavevectors": 8, "frequency_cm-1": 13, "speed_km_per_s": 1.5, "lifetime_ps": 44, "percent_of_heat": 2.0}], "heat_capacity_weighted_anharmonic_linewidth_percent_of_frequency": 3.0, "cubic_forces_at_classical_thermal_displacements_percent_of_harmonic": 25, "four_phonon_percent_of_heat_carrying_phonons_scattering": 12, "tunnelling_percent_of_conductivity": 10}, "structure": {"origin_choice": 2, "cell": {"a": 7.752, "c": 12.547}, "sites": [["Bi", "4e", 0.25, 0.25, 0.1241], ["Ga", "4c", 0.25, 0.75, 0.75], ["Ga", "4d", 0.25, 0.75, 0], ["Se", "16k", 0.0746, 0.5892, 0.1254]], "relaxed_in": "r²SCAN+rVV10", "starting_structure": "a calculated one from the Materials Project"}, "ground_state": {"method": "r²SCAN+rVV10", "program": "dft", "energy_above_hull_meV_per_atom": 0, "magnetic_order": "none"}, "notes_on_the_results": {"notes": ["The conductivity would be 14% higher without four-phonon scattering, and unchanged in the relaxation-time approximation.", "Our own correction for the longest sound waves, which phono3py's mesh samples poorly, gives 13% of the conductivity.", "The grains' walls are taken to scatter every phonon. The conductivity in grains includes 0.15 W/(m K) of tunnelling, which was calculated again with the walls' scattering added to the modes' widths. The values by axis within one grain include tunnelling.", "Tunnelling isn't calculated again for the mean values without four-phonon scattering and with one isotope of each element, but is held at 0.15 W/(m K).", "By the fitted force constants, the lowest optical mode at Γ is 31 cm⁻¹, moving the atoms mostly perpendicular to c, with 53% of its kinetic energy on Bi, 36% on Se and 11% on Ga; and the lowest mode of the waves that double the cell, at Z, is 21 cm⁻¹, moving the atoms mostly perpendicular to c, with 43% of its kinetic energy on Se, 39% on Bi and 18% on Ga. Under 40 cm⁻¹ the fit can be off by tens of cm⁻¹, and can hide a weak instability. A mode can be low because its atoms are heavy, so these shares needn't show which atom is held most loosely.", "A separate calculation of its harmonic spectrum, by frozen waves, found no imaginary mode at its own wavevectors.", "The remaining notes are on the crystal's structure and ground state.", "The ground state's band edges weren't searched for again with spin–orbit coupling, so its gap with that may be too wide."]}, "run_times": {"this_property": ["Drawing of randomly displaced supercells: 2 s on 4 vCPUs (AMD EPYC).", "r²SCAN+rVV10 single point, 54 runs: from 25 s (84 atoms, 4 k-points) to 2.5 min (140 atoms, 2×2×2 k-mesh) on 16 vCPUs, summing to 47 min.", "r²SCAN DFPT permittivity and Born charges with their ground state (28 atoms, 36 k-points, further k-points of its own for the field's response): 3.9 min on 4 vCPUs (Intel Xeon Platinum 8488C).", "phono3py and FourPhonon, phonon Boltzmann transport with three-phonon scattering and randomly sampled four-phonon processes, after a fit of force constants to given forces (28 atoms, 245 three-phonon q-points): 4.3 min on 16 vCPUs (Intel Xeon).", "Together these used 14 vCPU-hours."]}}